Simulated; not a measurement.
{"formula": "Ti4Ga3", "space_group": "P6_3/m", "property": "plasma frequency and Fermi velocity", "method": {"name": "r²SCAN", "program": "The DFT code and BoltzTraP2 26.3.1", "known_error": "In our tests on 28 metals, its plasma frequencies missed the measured ones by 13% in the median and were mostly too high, most of all in the magnets Fe and FeSn, at 1.7 and 2.6 times the measured."}, "notes": ["BoltzTraP2 interpolated the bands from 112 irreducible k-points. The sums over the Fermi surface are at 300 K, without spin–orbit coupling. The plasma frequency is Drude's, unscreened. All electrons are taken to have one mean free path λ, which isn't calculated. Correlations that make electrons heavier are left out."], "structure": {"cell": {"a": 7.62, "c": 4.449}, "sites": [["Ti", "2c", "1/3", "2/3", 0.25], ["Ti", "6h", 0.0117, 0.2317, 0.25], ["Ga", "6h", 0.4585, 0.3818, 0.25]], "relaxed_in": "r²SCAN", "starting_structure": "a calculated one from the Open Quantum Materials Database"}, "values": {"plasma_frequency_eV": 1.83, "rms_fermi_velocity_1e5_m_per_s": 1.83, "resistivity_times_mean_free_path_1e-16_ohm_m2": 30.2, "lowest_plasma_frequency_eV": 1.58, "highest_plasma_frequency_eV": 2.23, "resistivity_times_mean_free_path_along_best_axis_1e-16_ohm_m2": 21.3, "resistivity_times_mean_free_path_along_worst_axis_1e-16_ohm_m2": 38.2}, "ground_state": {"method": "r²SCAN", "program": "dft", "energy_above_hull_meV_per_atom": 130, "magnetic_order": "none"}, "notes_on_the_results": {"notes": ["The plasma frequency is 1.58 eV in the ab plane and 2.23 along c, with a root mean square of 1.83. On their own k-mesh, these sums have 0.61 states per eV and atom at the Fermi level.", "The resistivity times λ is 38.2 × 10⁻¹⁶ Ω m² in the ab plane and 21.3 along c, with a harmonic mean of 30.2."]}, "run_times": {"this_property": ["r²SCAN single point with band energies, 3 runs (14 atoms, 225 k-points): from 5 s (bands at 48 k-points) to 10 s (bands at 320 k-points) on 16 vCPUs (AMD EPYC), summing to 21 s.", "BoltzTraP2, band interpolation and Boltzmann transport, 2 runs (14 atoms, 9 bands): 2 s (48 irreducible k-points) and 2 s (112 irreducible k-points) on 4 vCPUs (AMD EPYC).", "Together these used 5.9 vCPU-minutes."]}}